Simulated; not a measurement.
{"formula": "Tl2RhCl6", "space_group": "R-3", "property": "electric field gradients and quadrupole couplings", "method": {"name": "r²SCAN+rVV10", "program": "dft", "known_error": "In our tests on 74 crystals, none a known magnet or with a U, 83 quadrupole couplings lay typically 10% from the measured ones, but small ones can be far off, and in four salts with nearly degenerate d orbitals Fe's Mössbauer splittings were mostly 1.6 to 3 times too large."}, "notes": ["The gradients are for atoms at rest. Vzz is the tensor's principal value of largest size. A coupling is the size of eQVzz/h, for the isotope's tabulated quadrupole moment Q (Stone, IAEA, INDC(NDS)-0833, 2021).", "Spin–orbit coupling is left out, which can move the gradients at and beside Tl. In our tests it moved some heavy elements' by next to nothing, and Bi's in Bi₂Se₃ by over half.", "We haven't compared a gradient at Tl with measurement, so the known error doesn't cover it.", "The gradients are those of the magnetic state, whose order, uneven filling of the orbitals or slight distortion can give a site a gradient or an asymmetry that the structure's symmetry forbids. Where it makes a site's atoms differ, the largest is given. An NQR line leaves out the hyperfine field of that order, which would split it.", "The remaining notes are on the crystal's structure and ground state.", "Without a U, r²SCAN+rVV10 can turn an insulating oxide or halide with moments into a metal.", "The magnetic orders were compared without spin–orbit coupling, which is strong on Rh, and can change which is lowest.", "r²SCAN+rVV10 can give a metal moments that are too large, or that the real one lacks, and can choose the wrong order."], "caution": "Some of these results are doubtful; see the notes after them.", "structure": {"cell": {"a": 6.811, "c": 16.365}, "sites": [["Tl", "6c", 0, 0, 0.2532], ["Rh", "3a", 0, 0, 0], ["Cl", "18f", 0.0143, 0.4733, 0.7479]], "relaxed_in": "r²SCAN+rVV10", "starting_structure": "a calculated one, made by putting other elements into a structure from the Materials Project or the Crystallography Open Database and relaxing it with the learned potential PET-OMat"}, "values": {"sites": {"Tl": {"Vzz_1e21_V_per_m2": 1.9, "asymmetry": 0.0}, "Rh": {"Vzz_1e21_V_per_m2": -1.02, "asymmetry": 0.0}, "Cl": {"Vzz_1e21_V_per_m2": 17.2, "asymmetry": 0.04, "Vzz_axis": "towards a neighbouring Rh", "isotope": "35Cl", "quadrupole_coupling_size_MHz": 33.9, "highest_NQR_line_MHz": 17.0}}}, "ground_state": {"method": "r²SCAN+rVV10", "program": "dft", "energy_above_hull_meV_per_atom": 23, "magnetic_order": "ferromagnetic"}, "notes_on_the_results": {"notes": ["Among the atoms of Cl, Vzz lies along 3 different directions.", "By Löwdin's projections, Cl's p orbital along the axis of Vzz holds 1.59 electrons, and the two across it 1.86 each on average. These counts move charge from anions to cations, so they compare only between sites with like neighbours, and to about 0.03 electron. In our tests such counts followed large changes of a gradient, but not always those of about 10%.", "At Tl and Rh, a coarser mesh of k-points may change the gradient by up to a quarter, or by 0.04 × 10²¹ V/m² where it is small."]}, "run_times": {"this_property": ["r²SCAN+rVV10 single point with electric field gradients, 2 runs (9 atoms, spin-polarised): 78 s (10×10×10 k-mesh) and 81 s (12×12×12 k-mesh) on 16 vCPUs (Intel Xeon).", "r²SCAN+rVV10 single point (9 atoms, 484 k-points, spin-polarised): 30 s on 16 vCPUs (Intel Xeon).", "Together these used 50 vCPU-minutes."]}}